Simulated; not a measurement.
{"formula": "TaNbCo", "space_group": "Fmmm", "property": "orbital make-up of the electronic states", "method": {"name": "r²SCAN, with Löwdin's projections of the states", "program": "our DFT code", "known_error": "In our tests on 61 crystals, our DFT code and VASP agreed within 0.05 eV on a centre and 1 point on a share nine times in ten, but another choice of orbitals often changes a share by 10 to 60% of itself, and typically moves a centre by 0.1 eV, or by 0.3 for an early metal's d and 0.7 for a metal's p."}, "notes": ["Our DFT code projects the states on free atoms' orbitals, made orthogonal by Löwdin's method, and our own script averages over energy, so counts and shares are approximate.", "A shell's centre is the mean energy of the middle 80% of its filled states, over all its element's atoms, and its marks are the means around their 10% and 90% points. Its count includes its share of the bonds, so a formally empty shell has one too.", "Energies are from the Fermi level, and states are counted down to −12 eV, or −17 for Ta 5d and Nb 4d. A shell may have gaps between its marks, so its centre is a mean and needn't be a level. Weight in a distant band can pull a mark far out, and the centre too.", "Densities of states are of both spins, and are converged to about 5%, except beside narrow peaks and in dips. Those at the Fermi level are averaged over about 0.1 eV, so beside a steep edge they take in its tail.", "The rest of the states lies in shells that aren't named, such as most elements' outer s, or in no orbital, as between the atoms. Most metals' empty p shells aren't projected on, so their neighbours' counts and shares take in part of that weight.", "These states are calculated without spin–orbit coupling, which would split Ta 5d."], "structure": {"cell": {"a": 4.986, "b": 8.475, "c": 8.716}, "sites": [["Ta", "8i", 0, 0, 0.161], ["Nb", "8h", 0, 0.3399, 0], ["Co", "8f", 0.25, 0.25, 0.25]], "relaxed_in": "r²SCAN", "starting_structure": "a calculated one, made by putting other elements into a structure from the Materials Project or the Crystallography Open Database and relaxing it with the learned potential PET-OMat"}, "values": {"filled_shells": {"Ta 5d": {"electrons_per_atom": 4.0, "centre_eV": -2.23, "lower_mark_eV": -4.2, "upper_mark_eV": -0.5}, "Nb 4d": {"electrons_per_atom": 4.3, "centre_eV": -2.19, "lower_mark_eV": -4.4, "upper_mark_eV": -0.5}, "Co 3d": {"electrons_per_atom": 7.8, "centre_eV": -2.16, "lower_mark_eV": -3.7, "upper_mark_eV": -0.7}}, "states_at_the_fermi_level_per_eV_per_atom": 0.79, "mean_states_per_eV_per_atom_in_ranges_from_the_fermi_level": {"−1.5 to 0 eV": 1.26, "−0.3 to 0 eV": 0.89, "0 to 0.3 eV": 0.84, "0 to 1.5 eV": 0.89}, "shares_at_the_fermi_level_percent": {"Nb 4d": 35, "Ta 5d": 30, "Co 3d": 21, "the rest": 13}, "states_at_the_fermi_level_per_eV_per_atom_of_its_element": {"Ta 5d": 0.72, "Nb 4d": 0.83, "Co 3d": 0.51}}, "ground_state": {"method": "r²SCAN", "program": "our DFT code", "energy_above_hull_meV_per_atom": 0, "magnetic_order": "none"}, "notes_on_the_results": {"notes": ["Within 1.5 eV of the Fermi level the density of states, per eV and atom and averaged over about 0.1 eV, is highest (1.67) at −0.75 eV. Within 1.5 eV of the Fermi level it is lowest (0.74) at +0.90 eV."]}, "run_times": {"this_property": ["Our DFT code, r²SCAN single point with density of states (6 atoms, 9×9×9 k-mesh, 17×17×17 k-mesh for the density of states): 21 s on 16 vCPUs (AMD EPYC)."]}}